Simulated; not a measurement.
{"formula": "CaYAgS3", "space_group": "C2/m", "property": "Bader charges", "method": {"name": "r²SCAN, with Bader's analysis of the density", "program": "our DFT code", "known_error": "In our tests on over 100 crystals, our DFT code's and VASP's mean charges of an element differed by 0.01 e in the median, and by about 0.3 e at most, in perchlorates, where our DFT code's match a calculation with all the electrons."}, "notes": ["Sites are numbered by element in the order of the structure's list, and are given only where an element's atoms differ by 0.05 e or more.", "A Bader charge is not an oxidation state: in a salt it's usually smaller, and in an alloy it also counts how the atoms share the space.", "Our own script averages the atoms' charges, and gives any maximum of the density on a bond between two like atoms of a non-metal or metalloid to those atoms.", "The remaining notes are on the crystal's structure and ground state.", "r²SCAN puts Cu's and Ag's filled d levels too high, so such a compound's gap is typically 0.6 to 1.1 eV too narrow, and can close."], "values": {"mean_charges_e": {"Ag": 0.35, "Ca": 1.56, "Y": 2.02, "S": -1.31}, "charges_of_unlike_sites_e": {"S1": -1.24, "S2": -1.1, "S3": -1.42, "S4": -1.34}, "mean_basin_volumes_Å3": {"Ag": 19.9, "Ca": 14.1, "Y": 14.2, "S": 28.1}}, "structure": {"cell": {"a": 17.176, "b": 3.88, "c": 8.197, "beta": 103.94}, "sites": [["Ag", "4i", 0.0249, 0, 0.7146], ["Ca", "4i", 0.369, 0, 0.9288], ["Y", "4i", 0.3348, 0, 0.4094], ["S", "2a", 0, 0, 0], ["S", "2d", 0, 0.5, 0.5], ["S", "4i", 0.1711, 0, 0.3538], ["S", "4i", 0.1826, 0, 0.8327]], "relaxed_in": "r²SCAN", "starting_structure": "a calculated one from the Open Quantum Materials Database"}, "ground_state": {"method": "r²SCAN", "program": "our DFT code", "energy_above_hull_meV_per_atom": 45, "magnetic_order": "none"}, "run_times": {"this_property": ["Our DFT code, r²SCAN single point with Bader charges (12 atoms, 160 k-points): 27 s on 4 vCPUs (AMD EPYC)."]}}